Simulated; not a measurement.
{"formula": "WNi12Ga3", "space_group": "P4/mmm", "property": "electric field gradients and quadrupole couplings", "method": {"name": "r²SCAN", "program": "our DFT code", "known_error": "In our tests on 74 crystals, none a known magnet or with a U, 83 quadrupole couplings lay typically 10% from the measured ones, but small ones can be far off, and in four salts with nearly degenerate d orbitals Fe's Mössbauer splittings were mostly 1.6 to 3 times too large."}, "notes": ["The gradients are for atoms at rest. Vzz is the tensor's principal value of largest size. A coupling is the size of eQVzz/h, for the isotope's tabulated quadrupole moment Q (Stone, IAEA, INDC(NDS)-0833, 2021). A site's number counts its element's sites in the structure's order.", "Spin–orbit coupling is left out, which can move the gradients at and beside W. In our tests it moved some heavy elements' by next to nothing, and Bi's in Bi₂Se₃ by over half.", "We haven't compared a gradient at W with measurement, so the known error doesn't cover it.", "The gradients are those of the magnetic state, whose order, uneven filling of the orbitals or slight distortion can give a site a gradient or an asymmetry that the structure's symmetry forbids. Where it makes a site's atoms differ, the largest is given. An NQR line leaves out the hyperfine field of that order, which would split it."], "caution": "Some of these results are doubtful; see the notes after them.", "structure": {"cell": {"a": 3.561, "c": 14.13}, "sites": [["W", "1a", 0, 0, 0], ["Ni", "1c", 0.5, 0.5, 0], ["Ni", "1d", 0.5, 0.5, 0.5], ["Ni", "2h", 0.5, 0.5, 0.2503], ["Ni", "4i", 0, 0.5, 0.1247], ["Ni", "4i", 0, 0.5, 0.3765], ["Ga", "1b", 0, 0, 0.5], ["Ga", "2g", 0, 0, 0.2555]], "relaxed_in": "r²SCAN", "starting_structure": "a calculated one from the Alexandria database"}, "values": {"sites": {"W": {"Vzz_1e21_V_per_m2": 4.92, "asymmetry": 0.0}, "Ni1": {"Vzz_1e21_V_per_m2": -3.35, "asymmetry": 0.0, "isotope": "61Ni", "quadrupole_coupling_size_MHz": 13.1, "highest_NQR_line_MHz": 6.57}, "Ni2": {"Vzz_1e21_V_per_m2": -0.68, "asymmetry": 0.0, "isotope": "61Ni", "quadrupole_coupling_size_MHz": 2.65, "highest_NQR_line_MHz": 1.32}, "Ni3": {"Vzz_1e21_V_per_m2": -3.49, "asymmetry": 0.0, "isotope": "61Ni", "quadrupole_coupling_size_MHz": 13.7, "highest_NQR_line_MHz": 6.84}, "Ni4": {"Vzz_1e21_V_per_m2": -3.72, "asymmetry": 0.24, "isotope": "61Ni", "quadrupole_coupling_size_MHz": 14.6, "highest_NQR_line_MHz": 7.35}, "Ni5": {"Vzz_1e21_V_per_m2": -2.33, "asymmetry": 0.29, "isotope": "61Ni", "quadrupole_coupling_size_MHz": 9.11, "highest_NQR_line_MHz": 4.62}, "Ga1": {"Vzz_1e21_V_per_m2": 0.09, "asymmetry": 0.0, "Vzz_axis": "along c", "isotope": "69Ga", "quadrupole_coupling_size_MHz": 0.371, "highest_NQR_line_MHz": 0.186}, "Ga2": {"Vzz_1e21_V_per_m2": 0.62, "asymmetry": 0.0, "Vzz_axis": "along c", "isotope": "69Ga", "quadrupole_coupling_size_MHz": 2.56, "highest_NQR_line_MHz": 1.28}}}, "ground_state": {"method": "r²SCAN", "program": "our DFT code", "energy_above_hull_meV_per_atom": 0, "magnetic_order": "ferromagnetic", "kind_of_order_is_decided_in_this_method": false}, "notes_on_the_results": {"notes": ["By Löwdin's projections, Ga1's p orbital along the axis of Vzz holds 0.86 electrons, and the two across it 0.87 each on average; Ga2's p orbital along the axis of Vzz holds 0.90 electrons, and the two across it 0.88 each on average. These counts move charge from anions to cations, so they compare only between sites with like neighbours, and to about 0.03 electron. In our tests an imbalance of under 0.2 electron followed the gradient poorly.", "The gradient at Ni1, Ni2, Ni3, Ni4 and Ni5 is less sure than the known error says. In our repeats of gradients over 0.3 × 10²¹ V/m² that passed our other checks, our DFT code's and VASP's sizes differed by over a quarter at 17 of 48 sites of Ni and 12 of 44 of Ir, against 4% of all others.", "At W, Ni1, Ni2, Ni3, Ni4 and Ni5, a coarser mesh of k-points may change the gradient by up to a quarter, or by 0.04 × 10²¹ V/m² where it is small.", "The remaining notes are on the crystal's structure and ground state.", "The magnetic order is undecided, since the lowest states are too close to rank with confidence. DFT often gives a metal weak moments that the real one lacks, so this one's may not be real."]}, "run_times": {"this_property": ["Our DFT code, r²SCAN single point with electric field gradients, 2 runs (16 atoms, spin-polarised): 31 s (484 k-points) and 3.0 min (972 k-points) on 16 vCPUs.", "Our DFT code, r²SCAN single point (16 atoms, 1,352 k-points, spin-polarised): 3.7 min on 16 vCPUs (Intel Xeon).", "Together these used 1.9 vCPU-hours."]}}